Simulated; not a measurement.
{"property": "adsorption energy", "adsorbate": "SiMe3(NMe2)", "adsorbate_name": "(dimethylamino)trimethylsilane", "adsorbate_formula": "C5H15NSi", "surface": "W(110), with half a layer of O in threefold hollows (2×1)", "series": ["Adsorption of trimethylsilyl compounds, Me3SiX, on W(110), with half a layer of O in threefold hollows (2×1), changing the group X", "Adsorption of SiMe3(NMe2) on metals with adsorbed O, changing the metal, with its usual cover of O"], "definition": "The energy of the slab with one adsorbate, less those of the relaxed clean slab and the free adsorbate, so that a negative one means binding. It has no zero-point, thermal or spin–orbit term.", "method": "Plane-wave PAW DFT, with a dipole correction and Gaussian smearing of 0.2 eV, extrapolated to none. r²SCAN+rVV10 relaxed the slabs at a cutoff of 570 eV with a Γ-centred 3×3 mesh. rev-vdW-DF2 and vdW-DF2 each relaxed the lowest structure and its references again, with no search of its own (so a looser form may be lower in it) and with the slab scaled to its own lattice, at 510 eV (570 for vdW-DF2). The free adsorbate is in a box, at Γ with 0.01 eV of smearing, relaxed from a conformer that the learned potential OrbMol chose. The DFT code's cutoffs are the middle of a smooth edge, and its single points have its search for lower electronic states. The slab's runs have no spin.", "slab": "The slab was cut from the bulk crystal, with 4 atomic layers. The lowest 2 are held at the bulk's places. Its cell has 64 W and 8 O, and one adsorbate on one side, which is 0.88 per nm².", "search": "The learned potential PET-MAD with D3 and another learned potential proposed poses from 240 starts and 48 further moves. DFT took a few steps in 10 trials, and went on to relax 4. The search was for the whole molecule, and didn't look for its reactions, whose products may lie much lower. Starts were put in contact, so a barrier may lie between the gas and a structure here.", "known_errors": "This sort of face wasn't checked against measurements. On others r²SCAN+rVV10 mostly bound small adsorbates too strongly, with mean errors of 23% for atoms, radicals and CO on bare metals, 31% for other molecules there and 41% on bare conducting compounds. Against the RPA on its own structures, on Cu, Ru, Mo and TiN, r²SCAN+rVV10 bound molecules more strongly by 0.42 eV on average (44%, in 38 cases), and atoms and radicals by 0.45 eV (12%, in 17). rev-vdW-DF2 did so by 21% and 13%. In 70 random cases, two searches that were at least as thorough as this one differed by over 0.05 eV in five (by up to 1.2 eV, or about 50%), and in a sixth only one of them found a minimum with the molecule whole. So a lower structure is missed in a few per cent or more. In 25 cases, 1.3 to 2 times the area moved the energy by 0.02 eV on average (1%), and 0.19 at most. On ten metallic faces two more held layers moved CO's and O's energies by 0.06 eV on average (2%), and by 0.13 at most.", "adsorption_energy_eV": {"r²SCAN+rVV10": -0.85, "rev-vdW-DF2": -0.72, "vdW-DF2": -0.69}, "agreement": "The 3 functionals agree on the sign. They span 0.16 eV, or 19% of r²SCAN+rVV10's value.", "log10_of_the_desorption_rate_per_s": {"about": "Only an estimate, which takes the binding energy for the barrier. Its prefactor of 1e16 per second is assumed, and could be off by two or three powers of ten. Each 0.1 eV of error in the energy is about another, and r²SCAN+rVV10 mostly binds too strongly, so the true rate is probably higher, and may lie outside the range. A reaction may come first.", "150 °C": {"r²SCAN+rVV10": 6, "range_over_the_functionals": [6, 8]}, "300 °C": {"r²SCAN+rVV10": 9, "range_over_the_functionals": [9, 10]}}, "in_r²SCAN+rVV10": {"geometry": {"about": "A bond here is a distance within 0.4 Å of the sum of two covalent radii, or 0.3 Å with H.", "binding": "No atom of it is within bonding distance of the surface, and it has no ordinary hydrogen bond.", "pair_that_comes_nearest_to_a_bond_ang": {"adsorbate H to surface W": 2.86}, "height_of_its_lowest_N_over_the_outermost_O_ang": 2.31, "its_most_changed_bonds_free_and_adsorbed_ang": {"Si–N": [[1.735, 1.769]], "C–N": [[1.449, 1.465], [1.449, 1.457]], "C–H": [[1.102, 1.091], [1.09, 1.1], [1.096, 1.091], [1.093, 1.097]]}, "largest_move_in_the_slab_but_for_H_ang": {"W": 0.04}, "shortest_distance_to_its_periodic_images_ang": 5.31}, "parts_of_the_energy_eV": {"straining_the_slab": 0.02, "straining_the_adsorbate": 0.08, "between_its_periodic_images_without_the_slab": -0.01, "joining_the_two_in_those_shapes": -0.94}, "rVV10's_term_within_the_whole_eV": -0.59, "bader_charges_e": {"net_on_the_adsorbate's_atoms": 0.07}, "dipole_of_the_free_adsorbate_debye": 0.21, "work_function_clean_and_covered_eV": [5.13, 4.48], "d_band_centre_of_the_clean_site_from_the_fermi_level_eV": {"W": -0.18}, "structure": {"about": "In Å, from the slab's nearest atom, with z along the outward normal.", "cell_ang": [[10.951, 0.0, 0.0], [-3.65, 10.325, 0.0], [0.0, 0.0, 29.0]], "adsorbate": ["Si -4.05 2.22 3.16", "C -4.01 3.93 2.41", "H -3.00 4.34 2.35", "H -4.41 3.90 1.39", "H -4.63 4.62 2.98", "C -5.75 1.45 3.04", "H -6.49 2.17 3.39", "H -5.82 0.57 3.69", "H -6.01 1.16 2.03", "C -3.58 2.35 4.97", "H -3.47 1.37 5.43", "H -4.36 2.88 5.52", "H -2.65 2.90 5.11", "C -1.49 1.50 2.68", "N -2.88 1.20 2.31", "C -3.11 -0.24 2.36", "H -1.27 1.18 3.71", "H -1.30 2.57 2.61", "H -0.80 0.99 2.01", "H -4.12 -0.48 2.04", "H -2.95 -0.65 3.37", "H -2.40 -0.75 1.69"], "nearest_atoms_of_the_slab": ["O 0.00 0.00 0.00", "O -5.48 0.00 -0.01", "O -6.39 2.58 -0.01", "O -0.90 2.60 0.00", "O -1.82 5.17 0.00", "W -3.26 4.34 -1.20", "W -5.89 4.23 -1.15", "O -4.56 -2.58 0.00", "W -1.44 -0.83 -1.20", "W -4.06 -0.93 -1.15", "W -4.98 1.65 -1.14", "O -7.30 5.16 0.00", "W 0.50 1.65 -1.15", "W -2.35 1.75 -1.16", "W -7.83 1.76 -1.20", "W -6.92 -0.83 -1.20"]}}, "as_the_other_functionals_relaxed_it": {"rev-vdW-DF2": {"lattice_longer_by_percent": 0.3, "distance_from_its_H_to_W_ang": 2.9}, "vdW-DF2": {"lattice_longer_by_percent": 2.7, "distance_from_its_H_to_W_ang": 3.15}}, "orbital_levels_from_the_vacuum_eV": {"about": "An empty level within 1.2 eV of the vacuum is left out.", "r²SCAN+rVV10": {"free_adsorbate": {"highest_filled": -4.97}}}, "runs_below": "They are those on the slab with its adsorbate, and any that ran out of memory. The references' had like inputs, and are left out with their warnings. The first steps were stopped after six on purpose, which the DFT code can call a failure.", "run_times": ["relaxations with a learned potential, and not DFT (94 atoms): 39 s on one shared H100.", "search for poses with the learned potential PET-MAD-S 1.6.0 and D3 (94 atoms): 935 s on 16 vCPUs (AMD EPYC).", "r²SCAN+rVV10 first steps from several poses in the DFT code, 3 runs (94 atoms): 1,558 to 3,445 s each on 8 vCPUs (AMD EPYC).", "r²SCAN+rVV10 relaxation, 4 runs (94 atoms): 279 to 2,554 s each on 8 vCPUs (AMD EPYC, Intel Xeon).", "r²SCAN+rVV10 single point, 3 runs (94 atoms): 204 to 332 s each on 16 vCPUs (AMD EPYC, Intel Xeon).", "run in the DFT code that needed more memory, 2 runs: 152 to 581 s each on 8 vCPUs (AMD EPYC, Intel Xeon).", "rev-vdW-DF2 relaxation (94 atoms): 1,279 s on 8 vCPUs (AMD EPYC).", "rev-vdW-DF2 single point (94 atoms): 97 s on 16 vCPUs (AMD EPYC).", "vdW-DF2 relaxation (94 atoms): 927 s on 16 vCPUs (AMD EPYC).", "vdW-DF2 single point (94 atoms): 105 s on 16 vCPUs (AMD EPYC)."]}